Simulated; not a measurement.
{"material": "amorphous Al₅₉Zr₄₁ oxide", "nominal_atomic_percent": {"Al": 21.81, "O": 63.03, "Zr": 15.16}, "how_its_cells_were_made": "The learned potential PET-MAD-S 1.6 cooled 6 melts of about 100 atoms (starting temperature 3400 to 4000 K) at 74 to 89 K/ps, with its pressure corrected to DFT's, to 45% of their starting temperature, and then to 300 K in a few ps. VASP, in r²SCAN+rVV10 without spin, then relaxed each glass's atoms and volume at 0 K. Springs kept the hot anions from pairing. So fast a quench leaves more disorder than a real glass has, and the composition may really crystallise or unmix.", "cell": "Number 1 of 6. One cell's values scatter about the glass's.", "atoms_in_the_cell": {"Al": 22, "O": 63, "Zr": 15}, "structure": {"method": "A learned potential's quench, last relaxed in r²SCAN+rVV10 by our DFT code.", "cubic_cell_side_angstrom": 10.597, "positions_angstrom": {"Al": [[7.18, 3.6, 1.04], [9.22, 10.23, 6.08], [7.57, 0.5, 1.07], [6.0, 8.88, 2.35], [8.33, 5.9, 8.76], [4.48, 3.07, 2.64], [5.66, 4.42, 4.46], [8.65, 3.73, 6.06], [4.23, 0.4, 0.89], [2.64, 5.97, 9.11], [8.1, 2.84, 3.44], [10.26, 4.52, 1.55], [0.27, 2.26, 5.68], [2.43, 4.85, 3.25], [2.33, 6.48, 5.51], [5.62, 5.95, 2.18], [1.56, 2.04, 1.33], [0.3, 6.85, 9.9], [8.08, 10.36, 3.73], [0.39, 6.79, 3.53], [10.25, 7.47, 6.8], [5.19, 9.95, 8.44]], "O": [[2.38, 4.76, 5.01], [0.61, 6.93, 5.37], [7.11, 3.38, 4.9], [3.07, 9.7, 1.22], [0.72, 8.19, 2.36], [7.19, 2.1, 0.13], [0.52, 3.31, 0.62], [10.08, 6.08, 0.73], [2.65, 9.95, 4.81], [4.4, 6.77, 1.09], [0.37, 0.54, 0.72], [6.4, 0.38, 7.69], [7.98, 1.23, 2.71], [5.0, 0.37, 4.99], [2.38, 6.71, 3.49], [8.28, 10.47, 10.19], [9.16, 7.01, 3.29], [8.49, 5.53, 5.98], [10.31, 3.44, 6.9], [4.99, 4.95, 6.04], [2.21, 3.16, 8.26], [4.35, 5.74, 9.17], [2.65, 3.26, 2.44], [4.53, 2.87, 4.59], [2.94, 1.68, 0.23], [3.48, 7.75, 6.01], [4.38, 4.89, 3.03], [0.21, 0.55, 6.14], [8.67, 3.85, 2.03], [4.75, 0.37, 9.78], [4.47, 8.44, 3.1], [2.09, 7.28, 10.27], [4.29, 1.31, 2.43], [5.27, 8.25, 8.77], [9.84, 6.68, 8.3], [6.08, 7.72, 5.96], [8.66, 9.62, 1.96], [6.31, 5.07, 0.72], [10.21, 8.46, 10.42], [7.78, 0.5, 5.36], [1.53, 0.38, 8.58], [8.87, 4.33, 9.32], [6.51, 5.87, 3.76], [4.54, 2.34, 7.33], [6.7, 7.48, 1.6], [2.76, 5.81, 7.28], [8.97, 8.4, 6.04], [6.66, 5.97, 8.24], [9.52, 2.83, 4.62], [6.87, 9.05, 3.87], [0.77, 8.61, 7.56], [1.41, 1.09, 2.94], [6.26, 3.23, 2.53], [1.08, 5.29, 9.36], [9.76, 10.06, 4.19], [7.92, 7.03, 10.09], [9.85, 1.76, 9.22], [5.97, 10.28, 1.33], [9.04, 10.43, 7.85], [2.07, 2.21, 5.59], [3.75, 10.28, 7.45], [7.69, 2.68, 7.21], [0.63, 5.09, 2.91]], "Zr": [[8.83, 7.66, 1.22], [7.81, 7.05, 4.9], [0.08, 3.54, 8.98], [0.17, 10.12, 2.45], [5.88, 6.79, 10.12], [6.15, 1.69, 6.07], [4.74, 8.99, 4.99], [1.85, 9.99, 6.74], [10.31, 10.28, 9.46], [2.79, 7.86, 1.63], [3.14, 1.18, 4.12], [3.2, 1.45, 8.82], [4.94, 6.55, 7.25], [3.24, 3.73, 6.55], [7.89, 1.4, 8.81]]}}, "density": {"method": "The volume that VASP's r²SCAN+rVV10 gave after the learned potential's quench.", "known_error": "It was 4% from the measured density (root mean square) in 45 oxide glasses and dense films.", "g_per_cm3": 4.14}, "thermal_conductivity": {"method": "Calculated by the harmonic theory of Allen and Feldman, in r²SCAN+rVV10 without spin, by our plane-wave PAW DFT code. That relaxed the cell's atoms again at its volume, to 0.003 eV/Å, and found its force constants by perturbation theory, at 500 eV and Γ. They were interpolated to 4×4×4 wavevectors, with the long-ranged forces of the Born charges. A mode's diffusivity sums its couplings to the others by the heat flux, and we gave that sum's delta function a Gaussian's standard deviation of 1.4 meV, which is four spacings of the lower half of the modes. The modes have Bose–Einstein statistics, and the structure is frozen at every temperature. Anharmonicity, the long free paths of sound waves, any electrons' heat and a film's interfaces are left out.", "known_error": "It usually reads low, and it failed its check on films. For about 55 bulk oxide glasses at room temperature, it gave a median 0.8 of the measured value, and 0.65 to 1.1 for eight in ten. About a quarter of those were measured as diffusivities, which we multiplied by our own heat capacities. For 19 oxide and nitride films the median was 0.8 too, but that range was 0.5 to 1.6, and it predicted the changes between one laboratory's films no better than assuming none. In–Zn and In–Ga–Zn oxides read 0.45 to 0.75, and no oxide of Hf or Zr could be checked. Other temperatures are nearly unchecked, and the cold values can be much lower still, as Si₃N₄'s was at 100 K.", "at_300_k_w_per_m_k": 1.12, "along_x_y_and_z_at_300_k_w_per_m_k": [1.15, 1.11, 1.11], "by_temperature_w_per_m_k": {"100 K": 0.479, "150 K": 0.718, "200 K": 0.898, "250 K": 1.03, "300 K": 1.12, "400 K": 1.25, "500 K": 1.32, "600 K": 1.36}}, "dielectric_response": {"method": "Perturbation theory in r²SCAN+rVV10 by our DFT code, on a shifted 2×2×2 mesh, with the ions' part from the harmonic modes at Γ. One soft mode can dominate that part in a cell.", "known_error": "These weren't themselves checked against measurements. In 356 oxide cells both constants were a median 2% above those of a method in VASP, whose static constant erred by about 25% against measured oxides. That one was 1.6 to 1.8 times too high for five of nine films with much La or Zr, and only 0.4 to 0.6 of the four highest measured constants, those of Nb₂O₅, SrTa₂O₆, LaLuO₃ and a bismuth borate.", "electronic_dielectric_constant": 3.55, "static_dielectric_constant": 13.0, "mean_born_charges_e": {"Al": 2.95, "O": -2.17, "Zr": 4.78}}, "run_times": ["r²SCAN+rVV10 relaxation, perturbation theory with a field and Allen–Feldman sums in our DFT code (100 atoms): 442 s on 16 vCPUs (AMD EPYC)."]}